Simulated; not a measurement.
{"formula": "ZnAsF5", "space_group": "C2/c", "property": "point defect", "of": {"defect": "Al on Zn's site"}, "method": {"name": "r²SCAN supercell at one k-point, searched from several starting structures in PBEsol, corrected for its size, and set against HSE06's band edges", "program": "VASP 6.6.1, with our DFT code for the band edges and the permittivity, and pydefect 0.10.1 for the correction"}, "notes": ["Charges from +1 to −3 were calculated, in a supercell of 70 atoms whose images lie 9.5 Å apart. There, at one mean-value k-point, away from Γ, VASP relaxed 22 defect structures with PBEsol, and then, with r²SCAN, the best at each charge that the defect held. A relaxation stops, often at its first step in the second functional, once it is predicted to gain under 4 meV more in the first or 8 meV in the second, and that gain is counted. One that runs out of steps may have up to 50 meV left. The size correction (after Kumagai and Oba) uses a static permittivity of 8 to 22 by axis.", "The remaining notes are on the crystal's structure and ground state.", "The gap of a halide in r²SCAN is typically 25 to 35% too narrow, by our tests."], "caution": "Some of these results are doubtful; see the notes after them.", "values": {"stable_charges": null, "transition_levels": null, "formation_energy_with_fermi_level_at_valence_band_top_eV": null, "formation_energy_with_fermi_level_in_mid_gap_eV": null}, "structure": {"cell": {"a": 7.144, "b": 7.391, "c": 7.218, "beta": 102.6}, "sites": [["Zn", "4a", 0, 0, 0], ["As", "4e", 0, 0.441, 0.25], ["F", "4e", 0, 0.9152, 0.25], ["F", "8f", 0.1027, 0.2704, 0.1307], ["F", "8f", 0.2216, 0.4242, 0.4632]], "relaxed_in": "r²SCAN", "starting_structure": "a calculated one from the Alexandria database"}, "ground_state": {"method": "r²SCAN", "program": "our DFT code", "energy_above_hull_meV_per_atom": 96, "magnetic_order": "none"}, "notes_on_the_results": {"notes": ["The band edges are HSE06's, by our DFT code, 6.5 eV apart. Aligned by the mean electrostatic potential, HSE06's valence-band top lies 0.81 eV below r²SCAN's, and its conduction-band bottom 0.47 eV above r²SCAN's, whose gap is 5.25 eV with the supercell's settings. Unless it is said below, a deep level stays put while those edges move, so its depth changes by that edge's shift.", "The defect's levels aren't settled, since at a charge of −3 the whole cell rearranged. Started from the same rearrangement, the perfect supercell gains nothing that matters in PBEsol, so the rearrangement is the defect's own, and reaches too far for this cell.", "The study goes on without counting those runs of the defect, so none of the numbers below is settled. As the Fermi level rises through the gap, the defect's charge goes from +1 to −1, then −2, then −3. (+1/−1) lies 4.18 eV above the valence-band top and 2.35 eV below the conduction-band bottom. It takes more than one electron at once (negative U), and there the charge 0 lies 0.23 eV higher. (−1/−2) lies 5.20 eV above the valence-band top and 1.33 eV below the conduction-band bottom. (−2/−3) lies 5.56 eV above the valence-band top and 0.98 eV below the conduction-band bottom. A missing state could only deepen the donor level.", "At a charge of +1, it has 6 F at 1.77 to 1.99 Å, where Zn had 6 F at 1.91 to 2.26 Å. At a charge of −1, it has 6 F at 1.74 to 1.88 Å, where Zn had 6 F at 1.91 to 2.26 Å, and 4 F atoms have moved 0.6 to 0.8 Å off their sites. At a charge of −2, with one unpaired electron and 64% of the atoms' spin on two As, it has 6 F at 1.74 to 1.90 Å, where Zn had 6 F at 1.91 to 2.26 Å, and 3 F atoms have moved 0.8 to 1.0 Å off their sites. At a charge of −3, with two unpaired electrons and 78% of the atoms' spin on two As, it has 6 F at 1.73 to 1.91 Å, where Zn had 6 F at 1.91 to 2.26 Å, and lies 0.3 Å off the site, and one As atom has moved 1.1 Å towards the defect's site.", "Formation energy, not settled: 0.53 eV with the Fermi level in mid-gap (−2.73 eV at the valence-band top and −3.21 eV at the conduction-band bottom), under the conditions of growth that favour the defect most, with chemical potentials, counted from the elements at 0 K, of −6.40 eV for Al and −1.72 eV for Zn, in equilibrium with elemental As, solid AsF₃ from the Materials Project, solid ZnF₂ from the Materials Project and solid AlF₃ from the Materials Project. Where the energy is below zero, the defect would form until it had moved the Fermi level. These energies put the crystal 96 meV per atom above its competing phases of other formulas, so it is taken as level with them, which narrows the chemical potentials' range or fixes them.", "At a charge of −1 the defect can capture a hole from the valence-band top, which frees 3.96 eV. Its luminescence isn't settled, since its levels aren't, so these numbers are only for information. The atoms then move, by 12.5 amu^½ Å in mass-weighted distance, and give 1.98 eV to phonons, so the emission peaks at 1.98 eV. Of that relaxation, 0.50 eV is the correction for the cell's size, mostly for the ions' polarisation beyond it. The motion and its forces are only those within the cell. By the forces that set off that motion, the phonons' mean energy is 34 meV, and so the Huang–Rhys factor is 59. That makes the band 0.61 eV wide at half its height in the cold, and 0.80 eV at 300 K. The two states' parabolas cross 0.50 eV up, which is the classical barrier to capture without light. Any error in HSE06's gap passes into these energies. This capture is at the level (0/−1), 3.96 eV above the valence-band top and 2.58 eV below the conduction-band bottom. That isn't among the levels above, since the state at a charge of 0 misses being stable by 0.23 eV where it comes nearest. In that state, with one unpaired electron and 78% of the atoms' spin on one As, it has 6 F at 1.71 to 2.11 Å, where Zn had 6 F at 1.91 to 2.26 Å.", "At a charge of −1 and −3 at least one starting structure didn't settle, or rearranged the whole cell, and is left out.", "These further numbers aren't settled. Another state at a charge of −3 isn't counted, since the whole cell rearranged. If it is counted, then by r²SCAN's own states, at +1, 0, −1, −2 and −3, (−1/−3) lies 2.13 eV below the conduction-band bottom.", "Each charge's spin was chosen at a k-point that splits degenerate levels, and in PBEsol unless another came close there, so a higher one may be the true one. This Al has its usual valence at a charge of +1, so at −2 and −3 the last electrons may be trapped on the host's atoms beside it. Only the nearest neighbours are listed, so longer bonds may be left out.", "The remaining notes are on the crystal's structure and ground state.", "The crystal's relaxation moved far from the starting structure."], "on_the_method": {"known_error": "Twenty donors' levels were 0.15 eV from measured ones on average, but the seven deeper than 0.1 eV were 0.4 off and the worst 1.4; formation energies were 0.5 eV off for Schottky and Frenkel pairs, nearly all in halides, and a like calculation of neutral oxygen vacancies was 0.8 eV off."}}, "run_times": {"this_property": ["Our DFT code, r²SCAN single point (14 atoms, 50 k-points): 13 s on 4 vCPUs (Intel Xeon).", "Our DFT code, r²SCAN single point (14 atoms, 240 k-points): 5 s on 16 vCPUs (AMD EPYC).", "Our DFT code, HSE06 single point with band energies (14 atoms, 45 k-points, bands at 6 k-points): 44 s on 16 vCPUs (AMD EPYC).", "Our DFT code, r²SCAN single point with band energies (14 atoms, 96 k-points, bands at 4 k-points): 29 s on 4 vCPUs (Intel Xeon).", "Our DFT code, r²SCAN DFPT Γ-point phonons, permittivity and Born charges with their ground state (14 atoms, 50 k-points, further k-points of its own for the field's response): 20 s on 16 vCPUs (AMD EPYC).", "pydefect, finite-size charge corrections, 27 runs: 1 to 3 s each on 4 vCPUs (AMD EPYC), summing to 57 s.", "Its runs, timed or not, include those on the perfect crystal, and any on an element, but not those behind its hull of competing phases."]}}